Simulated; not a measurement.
{"formula": "HfMn6Ga2Sn4", "space_group": "P6/mmm", "property": "electric field gradients and quadrupole couplings", "method": {"name": "r²SCAN", "program": "dft", "known_error": "In our tests on 74 crystals, none a known magnet or with a U, 83 quadrupole couplings lay typically 10% from the measured ones, but small ones can be far off, and in four salts with nearly degenerate d orbitals Fe's Mössbauer splittings were mostly 1.6 to 3 times too large."}, "notes": ["The gradients are for atoms at rest. Vzz is the tensor's principal value of largest size. A coupling is the size of eQVzz/h, for the isotope's tabulated quadrupole moment Q (Stone, IAEA, INDC(NDS)-0833, 2021). A site's number counts its element's sites in the structure's order.", "Spin–orbit coupling is left out, which can move the gradients at and beside Hf and Sn. In our tests it moved some heavy elements' by next to nothing, and Bi's in Bi₂Se₃ by over half.", "The gradients are those of the magnetic state, whose order, uneven filling of the orbitals or slight distortion can give a site a gradient or an asymmetry that the structure's symmetry forbids. Where it makes a site's atoms differ, the largest is given. An NQR line leaves out the hyperfine field of that order, which would split it.", "The remaining notes are on the crystal's structure and ground state.", "r²SCAN puts grey tin, the reference for Sn, about 0.1 eV per atom too far below white tin, the metal (against the real difference in Mehl et al., arXiv:2010.07168). So a metal's formation energy can be about 0.1 eV too high for each Sn atom, as our fit to measured intermetallics also finds, with a wide scatter. That changes its energy above the hull only where elemental Sn is a competing phase.", "r²SCAN can give a metal moments that are too large, or that the real one lacks, and can choose the wrong order.", "r²SCAN's large moments on Mn made several metals' volumes over 5% too large in our tests."], "caution": "Some of these results are doubtful; see the notes after them.", "values": {"sites": {"Hf": {"Vzz_1e21_V_per_m2": -8.27, "asymmetry": 0.0, "isotope": "177Hf", "quadrupole_coupling_size_MHz": 674, "highest_NQR_line_MHz": 144}, "Mn": {"Vzz_1e21_V_per_m2": -3.51, "asymmetry": 0.01, "isotope": "55Mn", "quadrupole_coupling_size_MHz": 28.0, "highest_NQR_line_MHz": 8.4}, "Ga": {"Vzz_1e21_V_per_m2": -8.02, "asymmetry": 0.0, "Vzz_axis": "along c", "isotope": "69Ga", "quadrupole_coupling_size_MHz": 33.2, "highest_NQR_line_MHz": 16.6}, "Sn1": {"Vzz_1e21_V_per_m2": -16.6, "asymmetry": 0.0}, "Sn2": {"Vzz_1e21_V_per_m2": -2.95, "asymmetry": 0.0}}}, "structure": {"cell": {"a": 5.502, "c": 8.827}, "sites": [["Hf", "1a", 0, 0, 0], ["Mn", "6i", 0.5, 0, 0.2292], ["Ga", "2c", "1/3", "2/3", 0], ["Sn", "2d", "1/3", "2/3", 0.5], ["Sn", "2e", 0, 0, 0.3304]], "relaxed_in": "r²SCAN", "starting_structure": "a calculated one, made by putting other elements into a structure from the Materials Project or the Crystallography Open Database and relaxing it with the learned potential PET-OMat"}, "ground_state": {"method": "r²SCAN", "program": "dft", "energy_above_hull_meV_per_atom": 20, "magnetic_order": "ferromagnetic"}, "notes_on_the_results": {"notes": ["By Löwdin's projections, Ga's p orbital along the axis of Vzz holds 1.05 electrons, and the two across it 0.89 each on average. These counts move charge from anions to cations, so they compare only between sites with like neighbours, and to about 0.03 electron. In our tests an imbalance of under 0.2 electron followed the gradient poorly.", "At Hf, Mn, Sn1 and Sn2, a coarser mesh of k-points may change the gradient by up to a quarter, or by 0.04 × 10²¹ V/m² where it is small."]}, "run_times": {"this_property": ["r²SCAN single point with electric field gradients, 2 runs (13 atoms, spin-polarised): 37 s (486 k-points) and 66 s (1,152 k-points) on 16 vCPUs (AMD EPYC).", "r²SCAN single point (13 atoms, 486 k-points, spin-polarised): 41 s on 16 vCPUs (AMD EPYC).", "Together these used 38 vCPU-minutes."]}}